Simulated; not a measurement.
{"material": "amorphous Zr₀.₉Ta₀.₁O₂.₀₅ on AlGaAs₂", "family": "amorphous insulators on silicon, germanium and other cubic channels", "design": {"channel": "AlGaAs2", "host": "Zr", "guest": "Ta", "share": 0.1, "nitrogen": 0}, "what": "one cell of amorphous Zr₀.₉Ta₀.₁O₂.₀₅", "formula": "Ta4Zr31O72", "method": "Quenched from the melt with the learned potential PET-MAD, which also gave the vibrations, and relaxed with its cell in r²SCAN (our DFT code). The gap with vibrations is from one snapshot, so its difference from the gap at rest is noisy. A gap is at Γ. It passes over one filled level for every 20 anions, and up to as many empty ones that are spread over fewer than ten atoms. The optical permittivity is from r²SCAN in VASP.", "check_against_measurements": {"summary": "This method failed its check, against internal photoemission from one group on 12 channels and photoemission from seven groups on silicon. Between channels, a change in the insulator's conduction edge over the channel's valence edge was 0.68 eV off (root mean square), where 0.5 was allowed and predicting no change gives 0.70. A change of insulator was 0.69 eV off for electrons, against 0.64, and 0.87 for holes, against 0.92. Without silica, both were about twice as far off as predicting no change. Against internal photoemission, the conduction edges of insulators other than silica lay 0.5 eV too low on silicon, on average, and 0.5 eV too high on germanium. Barriers for holes were 0.7 eV too high on average, and Al₂O₃'s and HfO₂'s on silicon 0.9 to 2.3 eV too high. Nine of the alloy channels weren't compared, SiGe among them. The channel's gap, which the barrier for electrons subtracts, is unchecked, as are the density, the permittivity and the bonds.", "properties": {}}, "caveats": ["By our own rule, a cell is partly crystallised if its cations' strongest Bragg peak is over half a perfect crystal's. Glassy ones have 0.15 to 0.4 of it, and some lie between.", "The hybrid's gaps of these glasses can miss those of real films by about 2 eV either way. Silica's is 9.9 eV against a measured 8.9 (Afanas'ev and Stesmans, 2000)."], "quench_ps": 14.1, "partly_crystallised": false, "density_g_cm3": 5.078, "optical_permittivity_zz": 4.06, "gap_ev": {"r2scan": 4.287, "hse06": 5.163, "dielectric_dependent_pbe0": 5.896, "dielectric_dependent_pbe0_with_vibrations": 5.533}, "cations": {"Ta": {"anions_around": 6.0, "median_bond_angstrom": 2.006}, "Zr": {"anions_around": 6.258, "median_bond_angstrom": 2.112}}, "largest_force_left_ev_angstrom": 0.036, "structure_from_learned_potential": {"lattice_angstrom": [[11.559, 0.0, 0.0], [0.0, 11.559, 0.0], [0.0, 0.0, 11.559]], "sites_fractional": [["Zr", 0.1369, 0.3257, 0.8167], ["Zr", 0.1433, 0.5807, 0.9621], ["Ta", 0.2316, 0.3442, 0.4792], ["O", 0.1972, 0.7596, 0.8908], ["O", 0.5562, 0.5474, 0.5793], ["Zr", 0.6682, 0.4091, 0.5478], ["O", 0.0007, 0.6698, 0.9982], ["Zr", 0.2054, 0.0711, 0.13], ["O", 0.663, 0.2387, 0.4678], ["O", 0.2907, 0.3618, 0.3203], ["O", 0.8963, 0.7495, 0.7311], ["O", 0.5041, 0.3918, 0.4113], ["O", 0.7159, 0.7308, 0.9591], ["O", 0.2969, 0.2121, 0.0912], ["O", 0.0446, 0.0329, 0.0609], ["O", 0.94, 0.8998, 0.2592], ["O", 0.2755, 0.6472, 0.0701], ["O", 0.8231, 0.5608, 0.8626], ["O", 0.3279, 0.2274, 0.5319], ["Zr", 0.4926, 0.1832, 0.5131], ["O", 0.1251, 0.7424, 0.5889], ["Zr", 0.9147, 0.9456, 0.6787], ["O", 0.553, 0.395, 0.8885], ["O", 0.8907, 0.4851, 0.2348], ["O", 0.1064, 0.6784, 0.3129], ["Zr", 0.9253, 0.0693, 0.1943], ["Zr", 0.9395, 0.502, 0.7451], ["Zr", 0.3373, 0.0527, 0.8158], ["O", 0.4689, 0.7556, 0.0453], ["Ta", 0.7716, 0.0318, 0.908], ["Zr", 0.6255, 0.9527, 0.6308], ["O", 0.5239, 0.8528, 0.7375], ["O", 0.9974, 0.0876, 0.5927], ["O", 0.6495, 0.9539, 0.9755], ["O", 0.2157, 0.0061, 0.9454], ["O", 0.5874, 0.0149, 0.4695], ["Zr", 0.9582, 0.3889, 0.0919], ["O", 0.9517, 0.2468, 0.1757], ["O", 0.1133, 0.4818, 0.1225], ["Zr", 0.3912, 0.3195, 0.9916], ["Zr", 0.201, 0.8188, 0.721], ["O", 0.7781, 0.3836, 0.0552], ["O", 0.732, 0.3078, 0.6989], ["O", 0.525, 0.3201, 0.627], ["Zr", 0.458, 0.3075, 0.2611], ["Zr", 0.4575, 0.5695, 0.4215], ["O", 0.2752, 0.9202, 0.1569], ["Zr", 0.1873, 0.5352, 0.2707], ["O", 0.1797, 0.1512, 0.7902], ["O", 0.3025, 0.9504, 0.6863], ["Zr", 0.9227, 0.4844, 0.4252], ["O", 0.5246, 0.2322, 0.0852], ["O", 0.317, 0.6733, 0.6985], ["O", 0.2565, 0.4112, 0.9123], ["O", 0.747, 0.9373, 0.7618], ["Zr", 0.7266, 0.0982, 0.4058], ["Zr", 0.4515, 0.6063, 0.1416], ["O", 0.4609, 0.1618, 0.3407], ["O", 0.4144, 0.4375, 0.1207], ["O", 0.1022, 0.0944, 0.2688], ["O", 0.1157, 0.9331, 0.4422], ["O", 0.5677, 0.5948, 0.2809], ["O", 0.7369, 0.4834, 0.4012], ["Zr", 0.0077, 0.8023, 0.3809], ["O", 0.9072, 0.1016, 0.7982], ["Zr", 0.5642, 0.8162, 0.9096], ["Zr", 0.3011, 0.8245, 0.0179], ["O", 0.4113, 0.9233, 0.9156], ["O", 0.092, 0.4448, 0.3905], ["O", 0.8996, 0.8601, 0.5284], ["O", 0.1145, 0.2326, 0.4611], ["O", 0.1901, 0.3889, 0.6423], ["Zr", 0.4913, 0.6948, 0.6547], ["O", 0.7775, 0.0645, 0.5882], ["Zr", 0.7116, 0.489, 0.2248], ["Ta", 0.0563, 0.0669, 0.8939], ["O", 0.9769, 0.3328, 0.7288], ["Zr", 0.8783, 0.744, 0.9087], ["O", 0.5528, 0.6455, 0.828], ["Zr", 0.1814, 0.5777, 0.6139], ["O", 0.8879, 0.6646, 0.4203], ["O", 0.7901, 0.5325, 0.628], ["O", 0.348, 0.6071, 0.283], ["O", 0.6189, 0.5558, 0.0784], ["Zr", 0.5747, 0.2569, 0.7797], ["O", 0.4147, 0.2082, 0.8521], ["O", 0.2904, 0.5151, 0.4877], ["Zr", 0.6951, 0.2287, 0.095], ["O", 0.0521, 0.2217, 0.9434], ["O", 0.7392, 0.1125, 0.2321], ["O", 0.9044, 0.9197, 0.9252], ["O", 0.0685, 0.9378, 0.7657], ["O", 0.8313, 0.1058, 0.0418], ["O", 0.6642, 0.779, 0.582], ["O", 0.4403, 0.7225, 0.4963], ["Ta", 0.0589, 0.0823, 0.4365], ["O", 0.004, 0.5437, 0.5817], ["O", 0.684, 0.1753, 0.8973], ["Zr", 0.8736, 0.2224, 0.6386], ["O", 0.643, 0.3354, 0.2339], ["O", 0.9052, 0.0952, 0.3812], ["O", 0.5245, 0.0952, 0.6815], ["Zr", 0.8159, 0.7016, 0.5762], ["O", 0.8725, 0.334, 0.5089], ["O", 0.0191, 0.439, 0.9218], ["Zr", 0.6585, 0.5398, 0.9146], ["O", 0.1068, 0.5668, 0.7791]]}, "structure_after_r2scan": {"lattice_angstrom": [[11.626, 0.016, 0.014], [0.016, 11.4, 0.272], [0.014, 0.272, 11.612]], "sites_fractional": [["Zr", 0.1373, 0.3179, 0.8164], ["Zr", 0.1487, 0.5761, 0.9572], ["Ta", 0.2352, 0.3451, 0.4808], ["O", 0.2035, 0.7537, 0.8844], ["O", 0.563, 0.5518, 0.5755], ["Zr", 0.6771, 0.4129, 0.5521], ["O", 0.0004, 0.6589, 0.993], ["Zr", 0.2015, 0.0642, 0.1289], ["O", 0.67, 0.2466, 0.4693], ["O", 0.2922, 0.3673, 0.3222], ["O", 0.8914, 0.7488, 0.7313], ["O", 0.5037, 0.3887, 0.4129], ["O", 0.7155, 0.7218, 0.9605], ["O", 0.2942, 0.2045, 0.0811], ["O", 0.0421, 0.0195, 0.065], ["O", 0.9482, 0.9046, 0.2772], ["O", 0.2705, 0.6455, 0.0744], ["O", 0.8248, 0.5574, 0.8637], ["O", 0.3315, 0.2297, 0.5439], ["Zr", 0.4956, 0.1958, 0.5119], ["O", 0.1256, 0.7438, 0.5757], ["Zr", 0.9091, 0.9424, 0.6833], ["O", 0.5531, 0.3924, 0.8896], ["O", 0.8879, 0.4915, 0.2319], ["O", 0.1078, 0.6768, 0.3145], ["Zr", 0.9248, 0.0681, 0.1977], ["Zr", 0.9423, 0.5036, 0.747], ["Zr", 0.3362, 0.0552, 0.8069], ["O", 0.4654, 0.7516, 0.0348], ["Ta", 0.7675, 0.0298, 0.9132], ["Zr", 0.6228, 0.9577, 0.6348], ["O", 0.5161, 0.851, 0.7332], ["O", 0.9941, 0.0866, 0.5904], ["O", 0.6502, 0.9443, 0.9823], ["O", 0.2129, 0.9962, 0.9429], ["O", 0.5856, 0.027, 0.4757], ["Zr", 0.9517, 0.4021, 0.0884], ["O", 0.9378, 0.2504, 0.1618], ["O", 0.1121, 0.4788, 0.1208], ["Zr", 0.3913, 0.3183, 0.9901], ["Zr", 0.1985, 0.8166, 0.7126], ["O", 0.7721, 0.3923, 0.0468], ["O", 0.7334, 0.3004, 0.7002], ["O", 0.5301, 0.3282, 0.6286], ["Zr", 0.4613, 0.3139, 0.2608], ["Zr", 0.4586, 0.5738, 0.4229], ["O", 0.2753, 0.9123, 0.1539], ["Zr", 0.19, 0.5369, 0.2629], ["O", 0.1788, 0.1461, 0.7849], ["O", 0.2999, 0.9494, 0.6836], ["Zr", 0.9284, 0.4909, 0.4234], ["O", 0.5262, 0.2368, 0.0927], ["O", 0.316, 0.6709, 0.6911], ["O", 0.2542, 0.4117, 0.9096], ["O", 0.7382, 0.9322, 0.7724], ["Zr", 0.7292, 0.1045, 0.409], ["Zr", 0.4483, 0.6058, 0.1405], ["O", 0.4542, 0.1673, 0.3454], ["O", 0.4046, 0.4369, 0.1187], ["O", 0.0992, 0.0995, 0.2645], ["O", 0.1263, 0.9395, 0.4461], ["O", 0.5657, 0.5978, 0.2802], ["O", 0.7406, 0.4924, 0.4025], ["Zr", 0.0226, 0.8007, 0.3961], ["O", 0.903, 0.0984, 0.7965], ["Zr", 0.5658, 0.8148, 0.9031], ["Zr", 0.2998, 0.8263, 0.0115], ["O", 0.4145, 0.9288, 0.9113], ["O", 0.0966, 0.4477, 0.3923], ["O", 0.9039, 0.8622, 0.5324], ["O", 0.1234, 0.2291, 0.4584], ["O", 0.1873, 0.3866, 0.6426], ["Zr", 0.4911, 0.6938, 0.6531], ["O", 0.7766, 0.0614, 0.5919], ["Zr", 0.7097, 0.4954, 0.2288], ["Ta", 0.0521, 0.0508, 0.8963], ["O", 0.9779, 0.332, 0.7309], ["Zr", 0.876, 0.7379, 0.9084], ["O", 0.558, 0.643, 0.8256], ["Zr", 0.1821, 0.5757, 0.6106], ["O", 0.8897, 0.6706, 0.4225], ["O", 0.7917, 0.5347, 0.6341], ["O", 0.3487, 0.6086, 0.2835], ["O", 0.6108, 0.5514, 0.0808], ["Zr", 0.5721, 0.2568, 0.7808], ["O", 0.4104, 0.2116, 0.8515], ["O", 0.2973, 0.5136, 0.4928], ["Zr", 0.6972, 0.2313, 0.097], ["O", 0.0506, 0.2067, 0.9364], ["O", 0.7368, 0.1119, 0.2359], ["O", 0.9088, 0.9173, 0.9218], ["O", 0.0664, 0.9312, 0.7628], ["O", 0.8263, 0.093, 0.0474], ["O", 0.6635, 0.7874, 0.5826], ["O", 0.4412, 0.7261, 0.4932], ["Ta", 0.0578, 0.0848, 0.4353], ["O", 0.005, 0.5438, 0.5809], ["O", 0.6821, 0.1745, 0.9032], ["Zr", 0.8776, 0.2214, 0.6432], ["O", 0.6472, 0.3371, 0.2363], ["O", 0.9045, 0.1068, 0.3795], ["O", 0.5203, 0.0989, 0.6871], ["Zr", 0.8126, 0.7057, 0.574], ["O", 0.8767, 0.3411, 0.5123], ["O", 0.022, 0.4338, 0.9191], ["Zr", 0.6622, 0.5337, 0.9209], ["O", 0.1064, 0.5741, 0.7745]]}, "run_times": ["r²SCAN and HSE06 on the channel's crystal in our DFT code (8 atoms): 41 s on 16 vCPUs (AMD EPYC).", "melt, quench and vibrations of the glass with PET-MAD, 6 runs (107 atoms): 2,308 to 2,404 s each on 4 vCPUs (AMD EPYC).", "r²SCAN relaxation of the glass in our DFT code, 6 runs (107 atoms): 113 to 614 s each on 16 vCPUs (AMD EPYC, Intel Xeon).", "levels of the glass in our DFT code, once with HSE06 and twice with dielectric-dependent PBE0, 6 runs (107 atoms): 336 to 632 s each on 16 vCPUs (AMD EPYC, Intel Xeon).", "melt and quench of the insulator on the channel with PET-MAD, 10 runs (225 atoms): 626 to 1,430 s each on 16 vCPUs (AMD EPYC, Intel Xeon).", "r²SCAN relaxation of the stack in our DFT code, 10 runs (225 atoms): 174 to 459 s each on 16 vCPUs (AMD EPYC, Intel Xeon)."]}